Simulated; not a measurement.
{"formula": "CaMg(CO3)2", "space_group": "R-3", "property": "relaxed structure and ground state", "method": {"name": "PBEsol", "program": "VASP 6.6.1", "in_general": "The crystal is relaxed with density functional theory in VASP, a plane-wave PAW code, using PBEsol, a GGA functional, with spin. DFT starts from a learned potential's guess (PET-MAD or PET-OMat) where that lies near the starting structure, and from the starting structure too where the guess goes far. A few collinear magnetic orders are tried wherever a moment survives, and the relaxation keeps the starting symmetry unless such an order lowers it. All this is at 0 K, for perfectly ordered crystals, without zero-point energy, spin–orbit coupling, a Hubbard U or long-range dispersion forces. VASP gives the energies, forces and stresses, and our own optimiser moves the atoms and the cell, with the stress corrected for the finite cutoff."}, "structure": {"cell": {"a": 4.811, "c": 15.912}, "sites": [["Ca", "3a", 0, 0, 0], ["Mg", "3b", 0, 0, 0.5], ["C", "6c", 0, 0, 0.2429], ["O", "18f", 0.031, 0.2823, 0.2439]], "relaxed_in": "PBEsol", "starting_structure": "a measured one from the Crystallography Open Database", "before_relaxation": {"space_group": "R-3", "cell": {"a": 4.807, "c": 16.002}, "sites": [["Ca", "3a", 0, 0, 0], ["Mg", "3b", 0, 0, 0.5], ["C", "6c", 0, 0, 0.2429], ["O", "18f", 0.0354, 0.2834, 0.2439]]}}, "values": {"volume_Å3_per_atom": 10.63, "density_g_per_cm3": 2.88, "formation_energy_eV_per_atom": -2.237, "band_gap_eV": 5.06, "least_direct_gap_eV": 5.47, "magnetic_order": "none"}, "measured": ["Measured at 297 K: a = 4.807 Å and c = 16.002 Å (Reeder and Markgraf, American Mineralogist 71, 795, 1986; COD 9001004). The relaxed volume is 0.4% smaller. In the measured cell, the relaxed fractional coordinates put every atom within 0.02 Å of its measured place."], "notes_on_the_results": {"notes": ["Relaxed CaMg(CO₃)₂: space group R-3, 10 atoms in the primitive cell, 10.63 Å³ per atom, 2.88 g/cm³", "Neighbours: Ca has 6 O at 2.36 Å [CaO₆ octahedron]. Mg has 6 O at 2.09 Å [MgO₆ octahedron]. C has 3 O at 1.29 Å. O has 1 C at 1.29 Å, 1 Mg at 2.09 Å and 1 Ca at 2.36 Å. The shortest Ca–Mg distance is 3.84 Å.", "Formation energy: −2.237 eV per atom, from fcc Ca (space group Fm-3m), hcp Mg (space group P6_3/mmc), graphite (space group P6_3/mmc) and O₂ molecules.", "Magnetism: no moments survive from a start with parallel spins.", "Band gap (PBEsol): 5.06 eV, indirect, from a point near k = (0.56, −0.13, 0.56) to the zone-boundary point k = (0, 0, 1.5). The least direct gap is 5.47 eV, at the zone-boundary point k = (0, 0.5, 1). Here k is in the reciprocal axes of the conventional cell."]}, "run_times": {"this_calculation": ["VASP, PBEsol single point, 2 runs (10 atoms): 22 s (4×4×4 k-mesh, spin-polarised, light settings) and 29 s (200 k-points) on 16 vCPUs (AMD EPYC).", "The learned potential PET-OMat, finite-difference Hessian to precondition DFT's relaxation (10 atoms): 9 s on 4 vCPUs (Intel Xeon).", "VASP, PBEsol relaxation (10 atoms, 4×4×4 k-mesh, 3 steps): 52 s on 16 vCPUs (AMD EPYC).", "VASP, PBEsol single point with band energies (10 atoms, 98 k-points, bands at 240 k-points): 54 s on 16 vCPUs (AMD EPYC).", "Together these used 42 vCPU-minutes."]}}